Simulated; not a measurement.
{"formula": "CrSnSe2", "space_group": "P1", "property": "magnetic ground state among collinear orders", "method": {"name": "r²SCAN", "program": "dft", "known_error": "On insulators without a U in our tests, it told rightly whether a magnet has a net moment or is an antiferromagnet in 124 of 135, missed measured ordered moments by 0.4 μB on average, and gave an order to 9 of 22 that really have none. Its competing phases and elements may have used any of our builds. Put on one zero, their energies agreed within 0.13 meV per atom in nine of ten, but about one magnetic run in fifty ended in another state."}, "notes": ["The moments are spins alone, and a site's is that within a sphere whose radius is about 0.4 of its atom's shortest bond.", "A label such as Cr1 counts that element's sites, in the structure's order.", "The values with spin–orbit coupling rest on a further run, with no atom moved and the spins started along c. All the others leave it out."], "caution": "Some of these results are doubtful; see the notes after them.", "structure": {"cell": {"a": 3.673, "b": 6.603, "c": 8.931, "alpha": 76.98, "beta": 78.25, "gamma": 73.91}, "sites": [["Cr", "1a", 0, 0, 0], ["Cr", "1a", 0.1145, 0.6026, 0.1653], ["Sn", "1a", 0.3087, 0.6487, 0.825], ["Sn", "1a", 0.6922, 0.1501, 0.4596], ["Se", "1a", 0.0412, 0.4525, 0.4612], ["Se", "1a", 0.4603, 0.8759, 0.2038], ["Se", "1a", 0.5813, 0.0361, 0.7984], ["Se", "1a", 0.7711, 0.389, 0.0631]], "relaxed_in": "r²SCAN", "starting_structure": "a calculated one from the Alexandria database"}, "values": {"magnetic_order": "antiferromagnetic", "kind_of_order_is_decided_in_this_method": true, "net_moment_μB_per_formula_unit": 0.0, "site_moments_μB": {"Cr1": [3.09, -3.09], "Cr2": [3.05, -3.05]}, "with_spin_orbit": {"sizes_of_spin_moments_μB": {"Cr": 3.07}}, "without_it_on_the_same_k_points": {"sizes_of_spin_moments_μB": {"Cr": 3.07}}, "list_of_orders": [{"order": "the ground state's order (spins opposed in all of the Cr1–Cr2 pairs at 2.83 Å, all of the Cr1–Cr1 pairs at 3.69 Å, half of the Cr1–Cr2 pairs at 4.58 Å and none at 7.51 Å)", "energy_meV_per_magnetic_atom": -146}, {"order": "spins opposed in all of the Cr1–Cr2 pairs at 2.83 Å, all of the Cr1–Cr1 pairs at 3.69 Å, half of the Cr1–Cr2 pairs at 4.58 Å and all at 7.51 Å", "energy_meV_per_magnetic_atom": -145}, {"order": "spins opposed in all of the Cr1–Cr2 pairs at 2.83 Å, none of the Cr1–Cr1 pairs at 3.69 Å, none of the Cr1–Cr2 pairs at 4.58 Å and all at 7.51 Å", "energy_meV_per_magnetic_atom": -140}, {"order": "parallel spins", "energy_meV_per_magnetic_atom": 0}]}, "ground_state": {"method": "r²SCAN", "program": "dft", "energy_above_hull_meV_per_atom": 117}, "notes_on_the_results": {"notes": ["By their coarse meshes of k-points, the list's energies can be several meV off.", "The crystal's relaxation began in space group Cm with 8 atoms in the primitive cell, and didn't keep that symmetry.", "Spins are opposed in all of the Cr1–Cr2 pairs at 2.67 Å and in all of the Cr1–Cr1 pairs at 3.67 Å. The spins form alternating (1 −1 2) layers, 2.4 Å apart.", "This is the lowest state found from 13 collinear starts. The list's distances and energies, per Cr, are from rougher runs with fewer k-points, on the structure relaxed from parallel spins. With the two compared states relaxed and with the full k-points, this state lies 177 meV per Cr below parallel spins. The list leaves out further states, from −139 up. In the list, the state at 0 is a metal.", "Without a U, the gap in r²SCAN of a compound with moments on an open d shell can be several times too narrow."]}}